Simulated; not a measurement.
{"step": "SiH2F* → SiHF* + H*", "face": "tetragonal MoSi₂(112)", "about": "Part of a network of reactions for the thermal atomic layer deposition of MoSi2 on itself. The slab was cut from the crystal at rev-vdW-DF2's lattice (a = 3.215, c = 7.867 Å), and is 8.3 Å thick, with its lowest 57% of atoms held and Si outermost. In rev-vdW-DF2 it had the lowest surface energy of 19 endings of 9 low-index faces that aren't polar, each in its smallest cell, at chemical potentials midway between those of the film's equilibria with its two neighbouring solids. In rev-vdW-DF2's tests of this slab with Cl, CO and an adatom, a finer k-mesh than the energies' moved an energy of adsorption by up to 0.02 eV (1.8%), a wider cell (where the site was the same) by 0.03 eV (2.3%), and more held layers by 0.09 eV (7.4%), where the percentages are of those energies' mean size. Its outer atoms shift off their symmetric places, in patterns that lie within 0.02 eV a cell of one another. The film is taken to be this form of the crystal, though it may grow in another, or be amorphous.", "method": "Plane-wave PAW DFT in our DFT code. rev-vdW-DF2 made the structures and vibrations, from starts that learned potentials proposed, and r²SCAN+rVV10, optB88-vdW and RPBE are single points on those structures. optB88-vdW is close kin to rev-vdW-DF2, so their agreement shows little, and RPBE has no dispersion, so it binds large fragments too weakly. A star marks what is adsorbed. Each fragment is alone in its cell on a clean face, where a film that grows is crowded and rough. Energies are electronic, with no zero-point energy unless they say so. The slab is Mo24Si60, with its lowest 48 atoms held, in a cell of 1.24 nm² by 25 Å, with a dipole correction. Its k-mesh is 2×2 shifted for structures and 3×3 for energies, which are extrapolated from a Gaussian smearing of 0.2 eV. Each energy had a search for lower electronic states. rev-vdW-DF2's also tested for a magnet, and the other methods have spin only where it found one. Wavenumbers are with the slab held still, so by the reduced mass the stretch of a bond to one of its atoms is too low, by up to about half where that atom is much the lighter. Reactants and products are each at their lowest found, and apart, from runs that aren't among those timed here. Atoms count as bonded within 1.22 times the sum of their covalent radii plus 0.1 Å, and hollows of different stacking aren't told apart.", "search": "The learned potential PET-MAD began 18 scans and 40 guesses with the bonds half made, and refined the lowest, which it also tried at 24 other places. Another learned potential climbed from 32 copies of the lowest tops. DFT tried 2 of the lowest paths, and a lower one may exist. Moves between sites and conformers are taken to be faster than the step. One calculator jumped between all these structures, which is the likely cause of any warning on its trajectory's energy.", "known_errors": ["Against 15 barriers of small molecules on Ru, Rh, Ir and NiAl, derived from measurements (three are those of functionals that match molecular beams, one of them RPBE), the mean absolute error was 0.41 eV (46% of the mean size) in rev-vdW-DF2, 0.50 (55%) in r²SCAN+rVV10, 0.35 (39%) in optB88-vdW and 0.16 (18%) in RPBE. On average rev-vdW-DF2 put the 7 from the gas 0.56 eV (77%) too low, the 5 splittings on the surface 0.29 eV (31%) too low and the 3 recombinations 0.28 eV (22%) too high. In rev-vdW-DF2, 29 differences between them of over 0.2 eV (0.87 on average) were 58% off, and 86% had the right sign. So rev-vdW-DF2 missed our pass mark (0.2 eV and 25%, with differences under 50% off and 85% right in sign). RPBE met it. Trends between faces are barely tested. No measured case had a halogen, a precursor or a large ligand, or was on Mo or a silicide.", "A random 162 steps were searched again on PET-MAD alone, about three times as hard and from another seed. In rev-vdW-DF2 its top was over 0.1 eV lower (about 14% of a typical barrier) in 24, and that much higher in 11. Only 10 of the lower ones were converged saddles that lead to the products, and those were at most 0.5 eV lower.", "As a test of the program alone, VASP made r²SCAN+rVV10 single points on the same structures for 1099 steps of smaller fragments without spin. Its barriers differed from our DFT code's by a mean 0.004 eV (0.6% of their mean size), and by at most 0.03."], "outcome": "On the lowest proposed path DFT couldn't converge this step's saddle, so the barrier is only an estimate, which may be too high or too low. The top is no stationary point: DFT relaxed it with its reacting coordinates held where PET-MAD's path was highest, and with springs on any other bond within the adsorbate that was about to part. ", "reaction_energy_eV": {"rev-vdW-DF2": -0.32, "r²SCAN+rVV10": -0.44, "optB88-vdW": -0.25, "RPBE": -0.16, "range": "0.28 eV, 96% of their mean size (0.19 eV without RPBE)", "signs": "agree"}, "in_rev-vdW-DF2": {"apart": {"SiH2F*": "Si to 1 Si", "SiHF*": "Si to 1 Mo and 1 Si", "H*": "H to 1 Si"}, "at_the_top": {"bonds_to_the_slab_Å": {"Si2–Mo(s)": [2.58], "Si2–Si(s)": [2.61]}, "own_bonds_Å": {"F1–Si2": 1.64, "Si2–H3": 1.5, "Si2–H4": 1.52}, "bader_charge_e": -0.21, "bader_charges_e": {"F1": -0.87, "Si2": 1.95, "H3": -0.64, "H4": -0.65}, "work_function_eV": {"clean": 4.58, "with_it": 4.74}, "d_band_centre_of_the_bonded_atoms_when_clean_eV": -0.28, "largest_move_of_a_slab_atom_Å": 0.26, "wavenumbers_cm-1": "107i 37 114 169 203 399 648 768 791 910 1947 2096", "structure_Å": "F1 0.00 0.00 2.21; Si2 0.52 -1.38 1.49; H3 1.66 -1.85 2.33; H4 -0.57 -2.35 1.92; Mo(s) 0.90 -1.29 -1.06; Si(s) -0.45 -3.17 -0.14"}}, "run_times": ["a search for a fragment's poses with the learned potential PET-MAD (88 atoms): 181 s on 16 vCPUs (AMD EPYC).", "a search for a step's saddles with the learned potential PET-MAD (88 atoms): 1,510 s on 16 vCPUs (AMD EPYC).", "rev-vdW-DF2 search for a saddle and its ends in our DFT code, with the learned potential PET-MAD choosing the steps, 2 runs (88 atoms): 446 to 1,487 s each on 16 vCPUs (AMD EPYC).", "rev-vdW-DF2 relaxation of a slab in our DFT code (84 atoms): 23 s on 16 vCPUs (AMD EPYC).", "rev-vdW-DF2 single point on a slab in our DFT code, with a search for lower electronic states, 3 runs (84 to 88 atoms): 16 to 238 s each on 16 vCPUs (AMD EPYC).", "r²SCAN+rVV10 single point on a slab in our DFT code, with a search for lower electronic states, 2 runs (84 to 88 atoms): 92 to 122 s each on 16 vCPUs (AMD EPYC).", "optB88-vdW single point on a slab in our DFT code, with a search for lower electronic states, 2 runs (84 to 88 atoms): 29 to 56 s each on 16 vCPUs (AMD EPYC).", "RPBE single point on a slab in our DFT code, with a search for lower electronic states, 2 runs (84 to 88 atoms): 38 to 41 s each on 16 vCPUs (AMD EPYC).", "searches for saddles and their ends with a learned potential, and not DFT (88 atoms): 20 s on one shared H100.", "rev-vdW-DF2 force constants of an adsorbate by finite differences in our DFT code (88 atoms): 395 s on 16 vCPUs (AMD EPYC)."]}